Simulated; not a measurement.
{"material": "A free film of tetragonal (P4₂/nmc) Hf0.5Zr0.5O2 with (110) faces, 6 layers of cations thick, at its crystal's own lattice, with 2 × (HF taken up) on each face of the cell", "series": ["A free film of tetragonal (P4₂/nmc) Hf0.5Zr0.5O2 with (110) faces, 6 layers of cations thick, at its crystal's own lattice, with both faces ended alike. What changes is the ending.", "A free film of a compound in the phase tetragonal (P4₂/nmc) with (110) faces, 6 layers of cations thick, at its crystal's own lattice, with 2 × (HF taken up) on each face of the cell. What changes is the compound.", "A free film of Hf0.5Zr0.5O2 with faces that come from the fluorite cube's {100}, 6 layers of cations thick, at its crystal's own lattice, with 2 × (HF taken up) on each face of the cell. What changes is the phase and its face.", "A free film of tetragonal (P4₂/nmc) Hf0.5Zr0.5O2 with (110) faces, 6 layers of cations thick, at its crystal's own lattice, with n × (HF taken up) on each face of the cell. What changes is the number n."], "method": "Plane-wave PAW DFT in VASP 6.6.1, with static nuclei and a 600 eV cutoff, on a neutral periodic film of Hf6Zr6O24F4H4 with 14 Å of vacuum and a dipole correction. It was cut from the crystal's r²SCAN+rVV10 structure (indexed on a cell of 3.580, 3.580 and 5.181 Å at 90.0°, 90.0° and 90.0°), with a face of 5.062 × 5.181 Å at 90.0°. Hf and Zr fill alternate planes, which cross the film. Energies are on a 2×2 k-mesh that is shifted off Γ. Levels are on a 2×2 one with Γ, which can miss a band's edge, and so are HSE06's energies, as differences from r²SCAN+rVV10's. One-shot HSE06 is HSE06's energy and levels on r²SCAN+rVV10's orbitals, without self-consistency. There is no vibrational energy, substrate or electrode. The learned potential PET-MAD, with an electrostatic term of ours, relaxed 483 arrangements of a face on 1 cut of the crystal, with the inside held, and then 38 whole films. It also relaxed 2 starts made from the forms that like films take at another thickness or strain, in a smaller cell or in a like compound, or from its own with Hf and Zr exchanged. With steps from PET-MAD, r²SCAN+rVV10 relaxed 3 structures, and this is the lowest that keeps the phase. The others ended -0.14 and -0.34 eV from it. No larger cell was searched, and no other phase unless this film or a like one fell into it. Every atom was free, with no symmetry. The other functionals' values are single points on that structure and on its crystal's. By our own marks, a film keeps its phase if at most a twentieth of its middle layers' bonds break, as few are new, and as vectors they lie within 0.3 Å of the crystal's on average, and keep 40% of the differences between their lengths. A bond that moves by over 1.2 Å counts as broken.", "known_errors": ["We have no measured energy for this sort of ending.", "The crystals' ionisation energies in HSE06, one-shot or self-consistent, against 9 from photoemission on oxides and GaN: 7% off on average (our mark is 10%), and 3 are too large in size; the changes between them are 71% off (mark 50%), and 24 of 27 go the right way. This missed our marks.", "A search with twice the effort, from another seed, found a lower form, by over 0.02 J/m², in 3 of 34 films with an ending or moved ions that keep their phase. The largest gain was 0.09 J/m², or 8% of their mean surface energy.", "The records give the forms so found, but a film with no such start may have missed as much.", "With hydrogen on the faces, the levels depend on which of several nearly tied arrangements is lowest. In 33 of our first 94 watered films with several forms, those within 0.1 eV of each other differed by over 0.5 eV in the vacuum's step, and by up to 1.9 eV, or 30% of an ionisation energy.", "In PBEsol, Quantum ESPRESSO's energies for each area differ from VASP's by 1.1% on average, in 82 of our bare films.", "On average over the 306 of our bare Hf0.5Zr0.5O2 films that had both, one-shot HSE06 differs from self-consistent HSE06 by 0.2% in the energy for each area, +0.05 eV (+0.6%) in the ionisation energy and +0.13 eV (+2.4%) in the gap."], "doubts": ["Some of these results are doubtful; see the notes after them."], "thickness_at_the_crystal's_density_nm": 1.52, "r²SCAN+rVV10_phase": "Of the 48 bonds that its middle has as cut, it has broken 0, and it has made 0 new. As vectors they lie 0.02 Å from the crystal's, and have 99% of the differences between their lengths. The coordination there is 6.8. So it keeps its phase. It is only metastable, as another film that was found lies 0.34 eV a cell (29 meV per cation) lower in r²SCAN+rVV10, at the same lattice. Of the 48 bonds that that one's middle has as cut, it has broken 4, and it has made 0 new. As vectors they lie 0.44 Å from the crystal's, and have 90% of the differences between their lengths. The coordination there is 6.8. So it has left its phase, as it was cut. Of the compound's crystals that we calculated, each turned and strained to fit, the nearest to its middle is polar orthorhombic (Pca2₁), with the atoms a root-mean-square 0.03 Å off, and the next is antipolar orthorhombic (Pbca), at 0.10 Å.", "energies": {"about": "The film's energy over that of its crystal and the gases, for the area of its two faces, so it's their mean. The cell takes up 4 HF, as free molecules at 0 K.", "surface_energy_J_per_m2": {"r²SCAN+rVV10": -1.024, "r²SCAN": -1.109, "PBEsol": -0.975, "LDA": -1.235, "one-shot HSE06": -0.938, "HSE06": -0.941}, "the_compound's_usual_phase": "monoclinic (P2₁/c)", "the_film's_energy_over_that_phase's_crystal_and_the_gases_meV_per_cation": {"r²SCAN+rVV10": -184.5, "r²SCAN": -188.4, "PBEsol": -159.4, "LDA": -252.4, "one-shot HSE06": -129.9, "HSE06": -131.9}, "its_own_crystal's_part_of_that_meV_per_cation": {"r²SCAN+rVV10": 94.9, "r²SCAN": 114.1, "PBEsol": 106.6, "LDA": 84.7, "one-shot HSE06": 125.9, "HSE06": 124.8}, "coverage": "7.63 × (HF taken up) per nm²", "energy_of_the_change_from_the_bare_film_eV": {"for": "each (HF taken up)", "r²SCAN+rVV10": -2.633, "r²SCAN": -2.479, "PBEsol": -2.322, "LDA": -2.802, "one-shot HSE06": -2.251, "HSE06": -2.252, "methods_agree_on_the_sign": "yes"}}, "r²SCAN+rVV10_stress": {"about": "The film's stress beyond its crystal's, as the mean of its two faces. It's positive where a face would shrink, and x is along the cell's first axis.", "surface_stress_N_per_m": {"xx": 0.91, "yy": 1.48, "xy": 0.0}}, "levels_eV": {"the_top's_vacuum_over_the_bottom's": {"r²SCAN+rVV10": 0.0, "r²SCAN": 0.0, "PBEsol": 0.0, "LDA": 0.0, "HSE06": 0.0}, "about_the_edges": "Against the vacuum beside each face. The film's own edges are its last filled and first empty levels, wherever in the film they lie. The crystal's edges are those of the bulk, placed by the mean potential at the middle layers' cations, so they leave out surface states and confinement.", "the_film's_own_edges": {"r²SCAN+rVV10": {"top": {"ionisation_energy": 7.5, "electron_affinity": 2.56}, "bottom": {"ionisation_energy": 7.5, "electron_affinity": 2.56}, "gap": 4.94}, "one-shot HSE06": {"top": {"ionisation_energy": 8.24, "electron_affinity": 2.04}, "bottom": {"ionisation_energy": 8.25, "electron_affinity": 2.04}, "gap": 6.21}, "HSE06": {"top": {"ionisation_energy": 8.28, "electron_affinity": 2.17}, "bottom": {"ionisation_energy": 8.28, "electron_affinity": 2.17}, "gap": 6.11}}, "the_crystal's_edges": {"r²SCAN+rVV10": {"top": {"ionisation_energy": 7.55, "electron_affinity": 2.74}, "bottom": {"ionisation_energy": 7.55, "electron_affinity": 2.74}, "gap": 4.81}, "one-shot HSE06": {"top": {"ionisation_energy": 8.25, "electron_affinity": 2.22}, "bottom": {"ionisation_energy": 8.25, "electron_affinity": 2.22}, "gap": 6.03}, "HSE06": {"top": {"ionisation_energy": 8.29, "electron_affinity": 2.36}, "bottom": {"ionisation_energy": 8.3, "electron_affinity": 2.36}, "gap": 5.94}}, "change_in_the_crystal's_ionisation_energy_from_the_bare_film_as_the_faces'_mean": {"r²SCAN+rVV10": -0.62, "one-shot HSE06": -0.62, "HSE06": -0.6, "methods_agree_on_the_sign": "yes"}}, "r²SCAN+rVV10_structure": {"about": "Coordinations are Hoppe's effective ones, with their weighted bond lengths. An anion's charge is Bader's, with its hydrogens'. A face's anions are those down to 1.2 Å under its outer layer of cations.", "space_group_within_0.05_A": "P2", "its_cut_leaves_two_like_faces": true, "the_crystal": {"coordination": 6.7, "bond_A": 2.15, "bader_charge_e": 2.68, "anions": ["8 O on 4 cations at 2.22 Å, -1.34 e"]}, "layers_of_cations_from_the_top": {"coordination": [7.6, 6.3, 6.8, 6.8, 6.3, 7.6], "bond_A": [2.172, 2.131, 2.153, 2.153, 2.131, 2.173], "bader_charge_e": [2.74, 2.67, 2.68, 2.68, 2.67, 2.74]}, "spacings_between_them_A": [2.539, 2.526, 2.534, 2.526, 2.538], "their_changes_from_the_crystal's_percent": [0.3, -0.2, 0.1, -0.2, 0.3], "each_face's_anions_and_any_foreign_ones_inside": {"top": ["2 F on 2 cations at 2.20 Å, -0.77 e", "2 OH on 2 cations at 2.16 Å, -0.64 e"], "bottom": ["2 F on 2 cations at 2.20 Å, -0.77 e", "2 OH on 2 cations at 2.16 Å, -0.64 e"]}, "cell_A": [[5.062, 0.0, 0.0], [0.0, 5.181, 0.0], [0.0, 0.0, 29.8]], "fractional_positions": {"H": "0.9277 0.4332 0.7654; 0.5689 0.9308 0.7652; 0.9307 0.9310 0.2348; 0.5719 0.4334 0.2346", "O": "0.8094 0.3156 0.7502; 0.6860 0.8128 0.7498; 0.2623 0.7943 0.6707; 0.7346 0.1991 0.6707; 0.2372 0.2972 0.6705; 0.7648 0.6962 0.6703; 0.7525 0.3024 0.5850; 0.2480 0.7010 0.5848; 0.7470 0.7993 0.5848; 0.2523 0.2043 0.5847; 0.7500 0.7014 0.5000; 0.2500 0.8011 0.5000; 0.7501 0.2051 0.5000; 0.2501 0.3047 0.5000; 0.7531 0.7993 0.4153; 0.2476 0.2042 0.4152; 0.2520 0.7010 0.4152; 0.7474 0.3024 0.4150; 0.7349 0.6964 0.3297; 0.2627 0.2973 0.3295; 0.7652 0.1994 0.3293; 0.2373 0.7943 0.3292; 0.8136 0.8131 0.2502; 0.6902 0.3160 0.2498", "F": "0.1949 0.6638 0.7494; 0.3102 0.1693 0.7491; 0.1894 0.1696 0.2508; 0.3047 0.6641 0.2505", "Zr": "0.9917 0.9959 0.7125; 0.4956 0.9986 0.6274; 0.9988 0.0017 0.5425; 0.5010 0.0017 0.4575; 0.0041 0.9986 0.3726; 0.5078 0.9962 0.2875", "Hf": "0.5080 0.4956 0.7124; 0.0047 0.4987 0.6272; 0.5013 0.5016 0.5425; 0.9986 0.5017 0.4574; 0.4951 0.4987 0.3728; 0.9917 0.4959 0.2876"}}, "notes_on_the_results": {"doubts": ["Any faces with which it leaves its phase are passed over, so its faces needn't be those that it has at other thicknesses.", "The bare film that its change counts from is only metastable, 0.64 J/m² over one that has left the phase, in r²SCAN+rVV10.", "No barrier towards the lower film was calculated, so this one may only rest on a shoulder on the way there."]}, "run_times": ["a crystal's r²SCAN+rVV10 relaxation in VASP, with steps from PET-MAD, 5 runs (12 to 24 atoms): 246 to 776 s each on 16 vCPUs (AMD EPYC, Intel Xeon).", "a search of the faces with the learned potential PET-MAD, 5 runs (36 to 44 atoms): 150 to 513 s each on 16 vCPUs (AMD EPYC, Intel Xeon).", "a film's r²SCAN+rVV10 relaxation in VASP, with steps from PET-MAD, 6 runs (36 to 44 atoms): 490 to 1,205 s each on 16 vCPUs (AMD EPYC, Intel Xeon).", "relaxations with the learned potential PET-MAD, 6 runs (36 to 44 atoms): 38 to 80 s each on 8 vCPUs (AMD EPYC, Intel Xeon).", "a film's single points in VASP, in r²SCAN+rVV10, r²SCAN, PBEsol and the LDA, with Bader's charges by critic2, 2 runs (36 to 44 atoms): 572 to 781 s each on 16 vCPUs (AMD EPYC, Intel Xeon).", "a film's one-shot HSE06 single point in VASP, after one in r²SCAN+rVV10, 2 runs (36 to 44 atoms): 319 to 578 s each on 16 vCPUs (AMD EPYC, Intel Xeon).", "a film's HSE06 single point in VASP, after one in r²SCAN+rVV10, 2 runs (36 to 44 atoms): 3,234 to 3,696 s each on 32 vCPUs (AMD EPYC).", "a crystal's single points in VASP, in r²SCAN+rVV10, r²SCAN, PBEsol and the LDA, with Bader's charges by critic2 (12 atoms): 136 s on 8 vCPUs (Intel Xeon).", "a crystal's one-shot HSE06 single point in VASP, after one in r²SCAN+rVV10, 3 runs (12 atoms): 97 to 210 s each on 8 vCPUs (AMD EPYC).", "a crystal's HSE06 single point in VASP, after one in r²SCAN+rVV10 (12 atoms): 750 s on 16 vCPUs (AMD EPYC).", "a crystal's single points in VASP, in r²SCAN+rVV10, r²SCAN, PBEsol and the LDA, with Bader's charges by critic2, 2 runs (12 atoms): 192 to 322 s each on 16 vCPUs (AMD EPYC).", "a crystal's HSE06 single point in VASP, after one in r²SCAN+rVV10, 2 runs (12 atoms): 929 to 1,123 s each on 32 vCPUs (AMD EPYC).", "a molecule's r²SCAN+rVV10 relaxation in VASP, and its single points in the other functionals (2 atoms): 496 s on 16 vCPUs (AMD EPYC)."]}